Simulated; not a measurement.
{"formula": "BaSb", "space_group": "P-62m", "property": "band gap under pressure", "method": {"name": "r²SCAN+rVV10, from cells of slightly less and more volume with the shape and atoms relaxed, at 0 K", "program": "dft", "known_error": "In our tests of r²SCAN on nine mostly stiff crystals without moments, the gap's dE/d ln V was on average 1.0 eV from the measured one and its dE/dP 7 meV per GPa, though a soft crystal's error per GPa can be many times that."}, "notes": ["The slopes leave out spin–orbit coupling, which can change them.", "The remaining notes are on the crystal's structure and ground state.", "With spin–orbit coupling a gap in r²SCAN+rVV10 is usually too narrow, so it needn't be nearer the real one than the gap without."], "caution": "Some of these results are doubtful; see the notes after them.", "structure": {"cell": {"a": 9.282, "c": 6.895}, "sites": [["Ba", "3f", 0.3137, 0, 0], ["Ba", "3g", 0.6482, 0, 0.5], ["Sb", "2e", 0, 0, 0.2925], ["Sb", "4h", "1/3", "2/3", 0.2125]], "relaxed_in": "r²SCAN+rVV10", "starting_structure": "a calculated one from the Open Quantum Materials Database"}, "values": {"gap_slope_with_pressure_meV_per_GPa": 5.8, "gap_slope_with_log_volume_eV": -0.18, "least_direct_gap_slope_with_log_volume_eV": 0.23, "hydrostatic_bulk_modulus_GPa": 31.3}, "ground_state": {"method": "r²SCAN+rVV10", "program": "dft", "energy_above_hull_meV_per_atom": 2, "band_gap_eV": 0.42, "band_gap_with_spin_orbit_eV": 0.26, "magnetic_order": "none"}, "notes_on_the_results": {"notes": ["With 2% less and more volume (steps of 0.02 in ln V), and the shape and atoms relaxed, the pressure changes by +0.65 and −0.60 GPa, which is a bulk modulus of 31.3 GPa. Each 1% of volume changes a by 0.29% and c by 0.41%.", "The r²SCAN+rVV10 gap changes by +3 meV when squeezed and by −4 meV when stretched, so dE/d ln V is −0.18 eV and dE/dP is 5.8 meV per GPa.", "The least direct gap changes by −6 meV when squeezed and by +3 meV when stretched, so its dE/d ln V is 0.23 eV and its dE/dP is −7.3 meV per GPa. The two sides differ, so that slope is rough.", "A slope of under 1 eV in the volume is within the method's error, so even its sign is unsure.", "The remaining notes are on the crystal's structure and ground state.", "In r²SCAN+rVV10, a gap as narrow as this crystal's is often half the real one, or less."]}, "run_times": {"this_property": ["r²SCAN+rVV10 relaxation in a fixed cell, 5 runs (12 atoms, 96 k-points): from 10 s (1 step) to 22 s (4 steps) on 16 vCPUs (AMD EPYC), summing to 76 s.", "r²SCAN+rVV10 single point with band energies, 3 runs (12 atoms, 80 k-points): from 15 s to 22 s (both of those: bands at 28 k-points) on 16 vCPUs (AMD EPYC), summing to 55 s.", "Together these used 35 vCPU-minutes."]}}